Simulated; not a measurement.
{"formula": "CsNiO2", "space_group": "C2/m", "property": "magnetic ground state among collinear orders", "method": {"name": "r²SCAN+U (U = 2.4 eV on Ni)", "program": "dft", "known_error": "On oxides and halides with a U in our tests, it told rightly whether a magnet has a net moment or is an antiferromagnet in 158 of 184, missed measured ordered moments by 0.3 μB on average, and gave an order to 10 of 11 that really have none. Its competing phases and elements may have used any of our builds. Put on one zero, their energies agreed within 0.13 meV per atom in nine of ten, but about one magnetic run in fifty ended in another state."}, "notes": ["The moments are spins alone, and a site's is that within a sphere whose radius is about 0.4 of its atom's shortest bond.", "A label such as O1 counts that element's sites, in the structure's order.", "In our tests on oxides, the gap in r²SCAN with a U missed measured ones by 0.5 eV on average, and was about as often too wide as too narrow."], "caution": "Some of these results are doubtful; see the notes after them.", "structure": {"cell": {"a": 12.254, "b": 5.292, "c": 5.409, "beta": 91.39}, "sites": [["Cs", "4i", 0.1853, 0, 0.2447], ["Ni", "4i", 0.4985, 0, 0.25], ["O", "4i", 0.4008, 0, 0.0009], ["O", "4i", 0.4011, 0, 0.5067]], "relaxed_in": "r²SCAN+U (U = 2.4 eV on Ni)", "starting_structure": "a calculated one from the Alexandria database"}, "values": {"magnetic_order": "ferromagnetic", "kind_of_order_is_decided_in_this_method": false, "net_moment_μB_per_formula_unit": 1.0, "magnetisation_T": 0.13, "site_moments_μB": {"Ni": 0.82, "O1": 0.06, "O2": 0.06}, "list_of_orders": [{"order": "spins opposed in none of the Ni–Ni pairs at 2.70 Å, all at 5.29 Å and half at 6.67 Å", "energy_meV_per_magnetic_atom": -0.3}, {"order": "spins opposed in none of the Ni–Ni pairs at 2.70 Å, none at 5.29 Å and all at 6.67 Å", "energy_meV_per_magnetic_atom": -0.1}, {"order": "parallel spins", "energy_meV_per_magnetic_atom": 0}, {"order": "spins opposed in half of the Ni–Ni pairs at 2.70 Å, none at 5.29 Å and none at 6.67 Å", "energy_meV_per_magnetic_atom": 0.1}, {"order": "spins opposed in all of the Ni–Ni pairs at 2.70 Å, none at 5.29 Å and none at 6.67 Å", "energy_meV_per_magnetic_atom": 4.5}]}, "ground_state": {"method": "r²SCAN+U", "program": "dft", "energy_above_hull_meV_per_atom": 4}, "notes_on_the_results": {"notes": ["By their coarse meshes of k-points, the list's energies can be several meV off.", "The magnetic order is undecided, since the lowest states are too close to rank with confidence. One of them has opposed spins and no net moment, and the values are for another.", "No state is clearly lower than this one, of those found from 18 collinear starts. The list's distances and energies, per Ni, are from rougher runs with fewer k-points, on the structure relaxed from parallel spins. With the full k-points, and relaxed only where that promised a gain, the best other state lies 0.3 meV per Ni lower. That is so slight that parallel spins are shown by convention. The gap depends on the order: in r²SCAN+U and on the same k-points, another state, with opposed spins and no net moment, has a gap that is 0.07 eV wider. In the rougher runs, an opposed order at +0.1 meV per Ni has a gap in r²SCAN+U that is 0.22 eV wider than parallel spins'. The list leaves out further states, from +0.1 up.", "The electrons with a U may settle in several states, and this is the lowest that a search found in this cell."]}}